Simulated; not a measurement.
{"formula": "Y4Rh2Zn", "space_group": "P4/mmm", "property": "optical response and colour of a metal", "method": {"name": "r²SCAN", "program": "dft", "known_error": "In our tests on 21 metals, its reflectance near 633 nm missed the measured one by 4 percentage points in the median, but by 19 to 28 in copper, TiN and AuAl₂, and in an earlier test by 38 in VN."}, "notes": ["The spectrum is that of independent particles, without local fields or spin–orbit coupling. The free electrons' damping isn't calculated, but taken as 0.1 eV. The transitions between bands are smeared by 0.1 eV, and their lifetimes, which would smooth peaks and dips, are left out.", "A reflectance is a flat surface's at normal incidence, and the colour is that of its mirror reflection in daylight. They and ε are means over polarisations. The film is free-standing and has that mean ε, and the sunlight is AM1.5G. The sphere is far smaller than the wavelength, and a value for a range is a mean over photon energy. The dip is the lowest clear local minimum from 390 to 750 nm, and its place is only rough.", "The lowest plasmon is taken as the first energy at which ε₁ rises through zero with an ε₂ under 2, or under 5 if that zero is sharp. The strongest peak of energy loss can lie far higher. Over 8 eV ε₁ often grazes zero, so the plasmon can be many eV wide, and another zero could have counted. Its energy hasn't been tested against measurement."], "structure": {"cell": {"a": 4.855, "c": 6.92}, "sites": [["Y", "4i", 0, 0.5, 0.2473], ["Rh", "1a", 0, 0, 0], ["Rh", "1d", 0.5, 0.5, 0.5], ["Zn", "1b", 0, 0, 0.5]], "relaxed_in": "r²SCAN", "starting_structure": "a calculated one from the Alexandria database"}, "values": {"unscreened_plasma_energy_of_free_electrons_eV": 4.02, "least_unscreened_plasma_energy_over_polarisations_eV": 3.83, "polarisation_of_plasmon_and_onset": "along c", "lowest_plasmon_eV": 11.23, "interband_onset_eV": null, "reflectance_percent": {"450 nm": 40, "550 nm": 40, "633 nm": 55, "650 nm": 57}, "permittivity_at_633_nm": {"ε1": -5.0, "ε2": 10}, "dip_in_reflectance": {"wavelength_nm": 520, "reflectance_percent": 32}, "interband_ε2": {"0.5 eV": 41, "0.75 eV": 33, "1 eV": 34, "1.25 eV": 33, "1.5 eV": 19, "2 eV": 9.5, "3 eV": 11, "5 eV": 8.9}, "plasmonic_quality_−ε1/ε2_at_633_nm": 0.5, "colour_CIELAB": {"L*": 71, "a*": 15, "b*": 3, "C*": 15}, "sunlight_absorbed_by_an_opaque_piece_percent": 43, "daylight_through_a_10_nm_film_percent": 47, "width_of_hyperbolic_range_eV": 0.0, "absorption_of_a_small_sphere_in_water_um2_per_um3": {"400 to 700 nm": 22, "700 to 1350 nm": 5.9}, "mean_interband_ε2_from_800_to_2500_nm": 31}, "ground_state": {"method": "r²SCAN", "program": "dft", "energy_above_hull_meV_per_atom": 83, "magnetic_order": "none"}, "notes_on_the_results": {"notes": ["The free electrons' plasma energy is 4.02 eV (3.8 across c and 4.4 along c). The plasmon is given for light polarised along c, where the crystal conducts best. That polarisation's ε₁ first rises through zero at 2.34 eV, but with an ε₂ of 6.4 that is too damped to count as a plasmon. The lowest zero that is sharp, or has little loss, is the plasmon at 11.23 eV.", "Up to 8 eV, the mean ε₂ of the transitions between bands has local peaks of 11 at 2.9 eV and 9.5 at 5.4 eV. For light polarised along c, the ε₂ of the transitions between bands is already over 1 at 0.3 eV, the lowest energy that is looked at, so no onset is given. A clear window, in which it stays under 1 just above the plasmon, is looked for only where the plasmon lies under 5 eV.", "At 633 nm, depending on the polarisation, it reflects 57% across c and 52% along c, a contrast of 5 points.", "Between 0.5 and 5 eV, a small sphere of it in water absorbs with its most prominent peak at 2.24 eV, where its cross-section for each volume is 30 μm² per μm³ and ε is −2.2 + 7.5i for the polarisation that absorbs most. By 5 eV that cross-section has risen further, to 51. The sphere's plasmon needs ε₁ near −3.5 and a small ε₂.", "From 4.87 eV to 5.22 eV, ε₁ is negative for one polarisation and positive for another. But to count as hyperbolic it has to be larger in size than ε₂ in both, and no such range is 0.05 eV wide. Within that stretch it comes nearest at 5.12 eV, where ε is −0.95 + 8.8i across c and 1.2 + 10i along c."]}, "run_times": {"this_property": ["r²SCAN single point with independent-particle optics (7 atoms, 392 k-points, 196-point k-mesh for the optics, 124 bands, k·p interpolation between the k-points): 51 s on 4 vCPUs (Intel Xeon)."]}}